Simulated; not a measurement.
{"formula": "YbHgSn", "space_group": "P6_3mc", "property": "vacancy", "of": {"defect": "Yb vacancy", "charge": 0}, "method": {"name": "r²SCAN supercell, relaxed in a fixed cell", "program": "dft", "known_error": "In 25 pure metals the vacancy's energy was 0.3 eV from the measured one on average and up to 1.1 eV off; no alloy or metallic compound was checked, and of magnetic compounds only two oxides, whose O vacancies were 0.3 and 0.9 eV too high."}, "notes": ["It is in a supercell of 48 atoms that repeats every 9.7 Å.", "Without a U, a semilocal functional misjudges the 4f shell of Yb. So a vacancy that changes the number of 4f electrons may be 1 eV or more off, and in an oxide one that adds to them is probably too cheap.", "In the compound the chemical potential of Yb is at most its element's, and wherever it is lower, the vacancy costs less by as much.", "The values leave out spin–orbit coupling.", "The remaining notes are on the crystal's structure and ground state.", "r²SCAN binds trivalent Yb too weakly, by about 0.6 eV for each Yb atom beyond its usual error, and divalent YbCl₂ by 0.4, in our tests against measurement. It also puts Yb's filled 4f levels too high, which narrows the gap of a compound of divalent Yb or closes it."], "caution": "Some of these results are doubtful; see the notes after them.", "structure": {"cell": {"a": 4.826, "c": 7.649}, "sites": [["Yb", "2a", 0, 0, 0], ["Hg", "2b", "1/3", "2/3", 0.1843], ["Sn", "2b", "1/3", "2/3", 0.7825]], "relaxed_in": "r²SCAN", "starting_structure": "a calculated one from the Materials Project"}, "values": {"formation_energy_with_its_atom_put_in_its_element_eV": 1.66, "the_same_with_no_atom_moved_eV": 1.83, "element_as": "fcc Yb (space group Fm-3m)", "change_of_net_moment_muB": 0.0}, "ground_state": {"method": "r²SCAN", "program": "dft", "energy_above_hull_meV_per_atom": 0, "magnetic_order": "none"}, "notes_on_the_results": {"notes": ["The energy with no atom moved is rough, since it adds the gain by relaxing as found on the relaxation's coarser k-points.", "Relaxing moves the nearest atoms: 6 Hg by 0.01 to 0.14 Å inwards; 6 Sn by 0.03 Å inwards on average.", "The final run's finer k-points lowered the vacancy's energy by 0.12 eV, which is included. A learned potential (PET-OMat) finds the crystal itself ready to distort, which may be its own error, so DFT started from the undistorted crystal. Other minima weren't looked for, and one may be lower.", "The remaining notes are on the crystal's structure and ground state.", "Learned potentials relaxed some other structures of this formula and put them higher, and DFT didn't calculate them, so one may still be lower.", "Spin–orbit coupling takes the ground state's density of states at the Fermi level from 0.23 to 0.44 per eV per atom."]}, "run_times": {"this_property": ["The learned potential PET-OMat, relaxations of a supercell with a vacancy (47 atoms, 1 defect position): 1.8 min on 16 vCPUs (AMD EPYC).", "r²SCAN relaxation in a fixed cell, 2 runs (18 k-points): 52 s (48 atoms, 4 steps) and 75 s (47 atoms, 5 steps) on 16 vCPUs.", "r²SCAN single point, 4 runs (47 atoms): from 29 s (18 k-points) to 96 s (144 k-points) on 16 vCPUs, summing to 4.4 min.", "r²SCAN single point, 2 runs (6 atoms): 9 s (144 k-points) and 22 s (1,152 k-points) on 4 vCPUs (AMD EPYC).", "Together these used 2.2 vCPU-hours.", "Its runs, timed or not, include those on the perfect crystal, but not any shared ones behind its element's energy."]}}